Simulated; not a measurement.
{"material": "amorphous SiO₂/largely crystalline HfO₂ with an oxide layer of 75% Ta and 25% Cs", "family": "dipole layers between amorphous silica and largely crystalline hafnia", "design": {"dopant": "Ta", "codopant": "Cs", "share": 25}, "added_cations_1e14_per_cm2": {"Cs": 1.81, "Ta": 5.44}, "method": "Learned potentials made this structure. NEP89 quenched the two films, and PET-MAD relaxed them, and then, with every mass set to 25 u, melted the middle of the stack at 5000 K, held it at 3200 K for 4.5 ps, cooled it to 1400 K in 9 ps and then to 100 K, and relaxed it. r²SCAN at 500 eV (PAW, Γ point, dipole correction) then relaxed it for up to 12 steps, towards 0.12 eV/Å. Atoms tagged 0 stayed where the potentials put them, and those tagged 2 moved as one body. The undoped stacks' and crystalline oxides' values were calculated beforehand in the DFT code, with the same PAW files. A threshold shift is the vacuum step of a blank, which is the same stack with a layer of HfO₂, less this stack's.", "check_against_measurements": "This method missed its check: for six elements, differences between mean shifts were 0.32 V off, where 0.25 was allowed and predicting no change gives 0.44. That supports a large change's direction, and not its size. The other quantities are unchecked. No measured shift was compared for Cs.", "limits": "There is no silicon channel, gate metal or fixed charge, and the layer was put at the interface by hand. The potentials have no explicit long-range electrostatics. PET-MAD's energies favour large dipoles more than r²SCAN's do, so it probably exaggerates differences between layers. The slab's free faces can set its gap. The melt's height is fixed by an assumed volume for each oxide, which the added thickness mostly repeats.", "note": "This is one small glass. Its step scatters from glass to glass by 0.6 to 1.2 V, depending on the layer, so only the mean of many is a prediction. A state's shares are as the DFT code divides it among the atoms, and another division would give other shares.", "zero_of_the_shifts": "The blank only adds HfO₂ to HfO₂, which should shift nothing, yet its vacuum step lies 0.26 ± 0.05 V from that of the stack with no layer, for an unknown cause. So the zero of these shifts is unsure by about that much, and those from the blank were mostly more negative than the measured ones.", "threshold_shift_of_all_cells_V": {"mean": -0.837, "standard_error": 0.093, "cells": 128, "mean_from_the_stack_with_no_layer": -0.572}, "r2SCAN": {"vacuum_step_hafnia_less_silica_eV": -0.932, "slab_gap_eV": 3.917, "highest_filled_state_shares": {"Si": 0.0, "O": 0.95, "Hf": 0.04, "Ta": 0.0, "Cs": 0.0}, "lowest_empty_state_shares": {"Si": 0.01, "O": 0.34, "Hf": 0.02, "Ta": 0.63, "Cs": 0.0}, "threshold_shift_V": -0.985, "largest_force_left_eV_per_angstrom": 0.103, "dopants": {"Cs": {"effective_coordination_number": 5.91, "oxygen_bond_angstrom": 3.129, "share_of_its_oxygens_on_Si": 0.69, "share_of_its_oxygens_on_Hf": 0.0}, "Ta": {"effective_coordination_number": 4.66, "oxygen_bond_angstrom": 1.917, "share_of_its_oxygens_on_Si": 0.24, "share_of_its_oxygens_on_Hf": 0.38}}, "Si_O_Si_bridges": 46, "oxygens_on_one_Si": 5, "O_O_bonds": 0}, "structure_from_the_learned_potentials": {"cell_angstrom": [10.5, 10.5, 30.0], "elements": "Si Si O O Si O Si O O O O O Si O O O Si O O O O Si O O Si O O O O O Si O O O O O O Si O O Si O O O Si O O O O O O Si O Si O O O Si O Si Si O Si Si Si Si Si O Si O Si O O O O Hf O Hf O O Hf O O Hf Hf Hf O Hf Hf O Hf O O O O O O O O Hf Hf O O O Hf Hf O Hf O O O O O Hf O O Hf Hf O O O Hf O O O O O Hf O O O Hf Hf O O O O Hf Hf Hf O O O O O O O Ta O Cs O O O O Ta O Ta O Ta O Ta Cs O O O O Ta O", "tags": "111011001010100101001111001110011000111011100111001000000111101000000110222122221111121121111222212122212212221121122211112111211122212211212121111111111111111111111111", "positions_angstrom": [[9.381, 7.033, 11.7], [0.58, 4.389, 11.766], [9.342, 7.573, 10.114], [8.092, 8.083, 7.814], [0.236, 2.92, 9.151], [8.522, 7.778, 12.945], [3.524, 4.917, 7.84], [3.116, 3.634, 6.895], [1.627, 9.736, 10.444], [4.098, 6.416, 5.348], [4.346, 3.266, 11.582], [0.769, 2.7, 5.919], [0.412, 9.591, 11.576], [2.774, 8.664, 6.318], [2.64, 6.227, 7.481], [7.896, 1.383, 9.422], [5.498, 5.743, 5.98], [0.59, 4.199, 10.126], [1.29, 6.825, 5.392], [4.812, 10.078, 5.912], [4.095, 8.772, 10.536], [4.842, 3.667, 10.109], [10.294, 5.73, 12.126], [6.372, 9.969, 10.897], [6.309, 0.128, 6.106], [5.06, 5.32, 7.487], [5.852, 7.954, 12.425], [2.043, 4.435, 12.517], [3.6, 4.427, 9.378], [6.863, 2.955, 7.549], [2.055, 2.389, 6.875], [5.319, 2.26, 9.422], [3.512, 0.86, 10.823], [10.346, 6.828, 7.733], [1.585, 2.335, 8.433], [8.13, 5.674, 8.827], [9.498, 10.155, 10.976], [6.63, 0.445, 12.209], [5.28, 1.169, 12.718], [6.619, 6.899, 5.924], [8.865, 1.101, 10.655], [10.184, 1.936, 10.295], [6.24, 7.306, 9.934], [3.594, 10.123, 8.347], [2.75, 7.057, 6.087], [7.975, 5.968, 11.443], [6.1, 4.648, 10.238], [7.166, 10.014, 13.384], [6.418, 1.572, 5.347], [9.166, 7.465, 5.492], [7.841, 1.493, 11.89], [3.431, 10.082, 6.741], [10.021, 4.987, 5.982], [7.791, 7.989, 6.207], [2.642, 0.963, 6.377], [6.151, 4.342, 5.373], [6.517, 0.387, 7.691], [5.666, 8.485, 10.876], [0.271, 8.051, 11.954], [3.171, 10.023, 9.97], [3.897, 1.792, 12.097], [9.66, 3.036, 7.902], [7.108, 5.893, 10.107], [9.029, 7.041, 8.653], [10.364, 6.546, 6.122], [6.956, 3.012, 5.916], [6.589, 1.735, 8.577], [8.534, 3.008, 5.52], [9.867, 3.431, 6.327], [10.497, 3.21, 12.771], [7.118, 8.398, 13.393], [7.341, 9.453, 5.654], [6.101, 7.313, 24.647], [8.493, 9.062, 22.64], [3.293, 0.312, 24.594], [5.73, 3.782, 19.489], [5.772, 2.062, 22.836], [9.91, 0.308, 23.125], [6.1, 0.313, 24.647], [3.244, 9.063, 22.638], [0.578, 7.318, 19.328], [10.494, 0.312, 17.036], [1.647, 5.555, 19.11], [3.103, 1.943, 20.5], [0.349, 4.019, 19.219], [7.245, 9.062, 24.224], [9.695, 7.317, 21.021], [8.286, 2.016, 20.445], [4.659, 7.312, 23.12], [2.018, 1.498, 18.364], [3.199, 9.101, 20.477], [0.297, 1.866, 14.999], [7.162, 10.12, 17.369], [5.772, 5.562, 22.835], [3.243, 2.063, 22.638], [0.851, 0.309, 24.65], [3.243, 5.565, 22.638], [9.046, 7.044, 16.108], [8.541, 3.813, 24.599], [8.273, 5.565, 20.525], [1.996, 5.559, 24.225], [6.1, 3.813, 24.649], [0.521, 9.061, 22.837], [4.666, 0.723, 16.911], [7.246, 5.561, 24.226], [1.996, 2.06, 24.225], [1.873, 0.339, 20.664], [7.245, 2.061, 24.226], [0.851, 3.81, 24.653], [3.292, 3.812, 24.593], [6.888, 5.394, 19.058], [4.437, 7.272, 20.955], [8.493, 2.063, 22.641], [5.647, 7.122, 19.203], [7.192, 0.13, 20.245], [3.293, 7.312, 24.596], [9.909, 7.31, 23.125], [4.66, 3.813, 23.121], [9.653, 8.958, 18.971], [9.624, 3.794, 20.901], [2.206, 10.474, 15.681], [3.04, 5.524, 20.536], [0.521, 5.56, 22.838], [7.143, 3.727, 20.925], [1.974, 7.352, 20.792], [6.963, 2.224, 18.886], [0.52, 2.06, 22.84], [5.788, 0.45, 18.676], [1.89, 3.568, 20.5], [0.193, 3.768, 17.215], [0.853, 7.31, 24.65], [1.998, 9.059, 24.224], [9.909, 3.81, 23.126], [4.42, 0.322, 20.967], [8.542, 7.312, 24.6], [8.542, 0.311, 24.598], [4.781, 9.07, 19.043], [8.421, 9.061, 20.568], [4.66, 0.314, 23.122], [0.477, 0.12, 19.132], [5.771, 9.063, 22.834], [9.683, 0.314, 20.915], [8.493, 5.564, 22.64], [7.174, 7.46, 20.491], [1.049, 7.048, 17.284], [6.706, 8.071, 14.923], [2.732, 2.871, 15.659], [7.733, 8.594, 16.428], [0.642, 10.34, 13.048], [2.949, 7.145, 12.946], [4.391, 3.817, 21.036], [9.761, 2.026, 18.902], [0.864, 8.254, 14.842], [9.122, 9.636, 15.286], [9.818, 2.166, 16.786], [1.765, 9.043, 18.948], [0.316, 6.684, 15.714], [9.651, 5.67, 19.082], [1.516, 3.274, 14.072], [2.731, 1.988, 13.185], [2.958, 1.323, 16.708], [7.615, 3.977, 13.723], [0.98, 5.033, 14.893], [4.472, 2.166, 19.013], [8.204, 2.497, 16.197], [4.404, 5.482, 19.025], [0.372, 10.181, 14.956], [6.725, 7.554, 17.562]]}, "structure_after_r2SCAN": {"cell_angstrom": [10.5, 10.5, 30.0], "elements": "Si Si O O Si O Si O O O O O Si O O O Si O O O O Si O O Si O O O O O Si O O O O O O Si O O Si O O O Si O O O O O O Si O Si O O O Si O Si Si O Si Si Si Si Si O Si O Si O O O O Hf O Hf O O Hf O O Hf Hf Hf O Hf Hf O Hf O O O O O O O O Hf Hf O O O Hf Hf O Hf O O O O O Hf O O Hf Hf O O O Hf O O O O O Hf O O O Hf Hf O O O O Hf Hf Hf O O O O O O O Ta O Cs O O O O Ta O Ta O Ta O Ta Cs O O O O Ta O", "tags": "111011001010100101001111001110011000111011100111001000000111101000000110222122221111121121111222212122212212221121122211112111211122212211212121111111111111111111111111", "positions_angstrom": [[9.432, 6.874, 11.692], [0.522, 4.185, 11.856], [9.338, 7.491, 10.13], [8.092, 8.083, 7.814], [0.218, 2.867, 9.156], [8.554, 7.714, 12.832], [3.524, 4.917, 7.84], [3.116, 3.634, 6.895], [1.672, 9.595, 10.369], [4.098, 6.416, 5.348], [4.356, 3.171, 11.547], [0.769, 2.7, 5.919], [0.468, 9.408, 11.5], [2.774, 8.664, 6.318], [2.64, 6.227, 7.481], [7.86, 1.375, 9.481], [5.498, 5.743, 5.98], [0.466, 4.11, 10.197], [1.29, 6.825, 5.392], [4.812, 10.078, 5.912], [4.158, 8.677, 10.469], [4.83, 3.633, 10.086], [10.317, 5.576, 12.28], [6.454, 9.876, 10.906], [6.309, 0.128, 6.106], [5.06, 5.32, 7.487], [5.865, 7.862, 12.406], [2.036, 4.1, 12.463], [3.59, 4.433, 9.382], [6.863, 2.955, 7.549], [2.055, 2.389, 6.875], [5.274, 2.248, 9.35], [3.6, 0.739, 10.763], [10.346, 6.828, 7.733], [1.585, 2.335, 8.433], [8.13, 5.674, 8.827], [9.554, 10.023, 10.934], [6.726, 0.334, 12.231], [5.384, 1.105, 12.67], [6.619, 6.899, 5.924], [8.906, 0.976, 10.639], [10.225, 1.775, 10.218], [6.295, 7.232, 9.944], [3.594, 10.123, 8.347], [2.75, 7.057, 6.087], [8.049, 5.794, 11.433], [6.094, 4.598, 10.232], [7.17, 9.884, 13.433], [6.418, 1.572, 5.347], [9.166, 7.465, 5.492], [7.965, 1.346, 11.938], [3.431, 10.082, 6.741], [10.021, 4.987, 5.982], [7.791, 7.989, 6.207], [2.642, 0.963, 6.377], [6.151, 4.342, 5.373], [6.517, 0.387, 7.691], [5.716, 8.415, 10.864], [0.353, 7.856, 11.861], [3.209, 9.918, 9.938], [3.998, 1.66, 12.02], [9.66, 3.036, 7.902], [7.14, 5.814, 10.119], [9.029, 7.041, 8.653], [10.364, 6.546, 6.122], [6.956, 3.012, 5.916], [6.589, 1.735, 8.577], [8.534, 3.008, 5.52], [9.867, 3.431, 6.327], [10.464, 2.984, 12.838], [7.154, 8.271, 13.351], [7.341, 9.453, 5.654], [6.636, 6.722, 24.497], [9.028, 8.471, 22.49], [3.828, -0.279, 24.444], [6.211, 3.212, 19.351], [6.307, 1.472, 22.686], [10.445, -0.282, 22.975], [6.635, -0.278, 24.497], [3.778, 8.473, 22.488], [1.027, 6.748, 19.2], [10.839, -0.19, 16.904], [2.116, 5.0, 18.929], [3.558, 1.391, 20.376], [0.827, 3.455, 19.074], [7.779, 8.471, 24.074], [10.189, 6.738, 20.875], [8.737, 1.418, 20.336], [5.194, 6.722, 22.97], [2.379, 1.005, 18.227], [3.663, 8.509, 20.319], [0.491, 1.439, 14.908], [7.506, 9.588, 17.326], [6.307, 4.971, 22.685], [3.778, 1.473, 22.488], [1.386, -0.282, 24.5], [3.778, 4.975, 22.488], [9.293, 6.581, 15.839], [9.076, 3.223, 24.449], [8.757, 4.985, 20.389], [2.531, 4.969, 24.075], [6.635, 3.223, 24.499], [1.056, 8.47, 22.687], [4.987, 0.206, 16.818], [7.78, 4.971, 24.075], [2.531, 1.469, 24.075], [2.364, -0.232, 20.509], [7.78, 1.471, 24.076], [1.386, 3.22, 24.503], [3.826, 3.222, 24.443], [7.365, 4.813, 18.923], [4.936, 6.674, 20.814], [9.028, 1.473, 22.491], [6.118, 6.526, 19.056], [7.655, -0.459, 20.145], [3.828, 6.722, 24.446], [10.443, 6.719, 22.975], [5.194, 3.223, 22.971], [10.101, 8.399, 18.831], [10.136, 3.219, 20.765], [2.51, 10.081, 15.507], [3.521, 4.948, 20.377], [1.056, 4.97, 22.688], [7.642, 3.156, 20.787], [2.469, 6.772, 20.636], [7.374, 1.608, 18.81], [1.055, 1.47, 22.69], [6.123, -0.102, 18.638], [2.386, 3.033, 20.362], [0.514, 3.219, 17.085], [1.387, 6.719, 24.5], [2.532, 8.468, 24.074], [10.443, 3.219, 22.976], [4.936, -0.232, 20.747], [9.077, 6.722, 24.45], [9.077, -0.28, 24.448], [5.205, 8.459, 18.905], [8.884, 8.487, 20.432], [5.195, -0.277, 22.972], [0.924, -0.444, 18.991], [6.306, 8.472, 22.684], [10.176, -0.271, 20.773], [9.028, 4.974, 22.49], [7.664, 6.88, 20.321], [1.296, 6.593, 17.139], [6.826, 7.802, 14.857], [2.978, 2.444, 15.544], [8.013, 8.132, 16.289], [0.796, 10.094, 12.964], [3.047, 6.754, 12.627], [4.894, 3.248, 20.898], [10.158, 1.463, 18.796], [1.164, 7.877, 14.69], [9.387, 9.21, 15.184], [10.068, 1.661, 16.719], [2.209, 8.48, 18.811], [0.589, 6.3, 15.548], [10.116, 5.087, 18.944], [1.622, 2.886, 14.033], [2.809, 1.697, 13.085], [3.308, 0.882, 16.561], [7.72, 3.883, 13.972], [1.239, 4.635, 14.867], [4.869, 1.655, 18.86], [8.454, 2.074, 16.17], [4.866, 4.898, 18.86], [0.644, 9.766, 14.857], [7.094, 6.961, 17.37]]}, "run_times": ["melt and quench of 2 cells with the learned potential PET-MAD, 64 runs (168 atoms): 2,110 to 6,771 s each on 4 vCPUs (AMD EPYC, Intel Xeon).", "r²SCAN relaxation, 128 runs (168 atoms): 144 to 1,174 s each on 16 vCPUs (AMD EPYC, Intel Xeon).", "HSE06 single point, 4 runs (168 atoms): 467 to 1,101 s each on 16 vCPUs (AMD EPYC)."]}